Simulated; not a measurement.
{"formula": "Ga2Te5", "space_group": "C2/m", "property": "electric field gradients and quadrupole couplings", "method": {"name": "r²SCAN+rVV10", "program": "dft", "known_error": "In our tests on 74 crystals, 83 quadrupole couplings of various elements lay typically 10% from the measured ones, and within 25% four times in five, though small ones can be far off."}, "notes": ["The gradients are for atoms at rest. Vzz is the tensor's principal value of largest size. A coupling is the size of eQVzz/h, for the isotope's tabulated quadrupole moment Q (Stone, IAEA, INDC(NDS)-0833, 2021). A site's number counts its element's sites in the structure's order.", "Spin–orbit coupling is left out, which can move the gradients at and beside Te. In our tests it moved some heavy elements' by next to nothing, and Bi's in Bi₂Se₃ by over half.", "The remaining notes are on the crystal's structure and ground state.", "Without spin–orbit coupling, a narrow gap in r²SCAN+rVV10 of a compound of Sb, Te, Hg or Tl can be too wide as well as too narrow."], "caution": "The crystal's structure or ground state is in some doubt; see the notes after the results.", "structure": {"cell": {"a": 13.363, "b": 4.172, "c": 9.955, "beta": 126.14}, "sites": [["Ga", "4i", 0.3773, 0, 0.5954], ["Te", "2a", 0, 0, 0], ["Te", "4i", 0.1819, 0, 0.6084], ["Te", "4i", 0.4085, 0, 0.1226]], "relaxed_in": "r²SCAN+rVV10", "starting_structure": "a calculated one from the Alexandria database"}, "values": {"sites": {"Ga": {"Vzz_1e21_V_per_m2": -4.33, "asymmetry": 0.24, "Vzz_axis": "towards a neighbouring Te", "isotope": "69Ga", "quadrupole_coupling_size_MHz": 17.9, "highest_NQR_line_MHz": 9.03}, "Te1": {"Vzz_1e21_V_per_m2": -97.4, "asymmetry": 0.05}, "Te2": {"Vzz_1e21_V_per_m2": -12.7, "asymmetry": 0.77}, "Te3": {"Vzz_1e21_V_per_m2": 13.9, "asymmetry": 0.01}}}, "ground_state": {"method": "r²SCAN+rVV10", "program": "dft", "energy_above_hull_meV_per_atom": 7, "magnetic_order": "none"}, "notes_on_the_results": {"notes": ["By Löwdin's projections, Ga's p orbital along the axis of Vzz holds 0.65 electrons, and the two across it 0.60 each on average. These counts move charge from anions to cations, so they compare only between sites with like neighbours, and to about 0.03 electron. In our tests an imbalance of under 0.2 electron followed the gradient poorly.", "The remaining notes are on the crystal's structure and ground state.", "The crystal lies 7 meV per atom above another structure of this formula, one from the Materials Project in space group I4/m."]}, "run_times": {"this_property": ["r²SCAN+rVV10 single point with electric field gradients (7 atoms, 180 k-points): 10 s on 4 vCPUs (AMD EPYC).", "r²SCAN+rVV10 single point (7 atoms, 180 k-points): 14 s on 4 vCPUs (AMD EPYC).", "Together these used 96 vCPU-seconds."]}}